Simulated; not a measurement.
{"formula": "Pr2Rh3Ge5", "space_group": "Ibam", "property": "Bader charges", "method": {"name": "r²SCAN, with Bader's analysis of the density", "program": "our DFT code", "known_error": "In our tests on ten compounds of lanthanides with 4f in the core, our DFT code's charge on the lanthanide was 0.03 to 0.08 e higher than VASP's, and no other element's differed by more."}, "notes": ["Sites are numbered by element in the order of the structure's list, and are given only where an element's atoms differ by 0.05 e or more.", "A Bader charge is not an oxidation state: in a salt it's usually smaller, and in an alloy it also counts how the atoms share the space.", "Our own script averages the atoms' charges, and gives any maximum of the density on a bond between two like atoms of a non-metal or metalloid to those atoms.", "Electrons between the atoms, as in an electride, count as an atom's unless the density has a maximum there.", "The remaining notes are on the crystal's structure and ground state.", "Pr is calculated as trivalent, with its 4f electrons held in the core, so their moment and levels are left out. Its PAW file is pslibrary's, regenerated with an added f projector that was set by agreement with VASP."], "caution": "The crystal's structure or ground state is in some doubt; see the notes after the results.", "values": {"mean_charges_e": {"Pr": 1.58, "Rh": -0.81, "Ge": -0.14}, "charges_of_unlike_sites_e": {"Rh1": -0.62, "Rh2": -0.91, "Ge1": -0.07, "Ge2": -0.14, "Ge3": -0.18}, "mean_basin_volumes_Å3": {"Pr": 19.8, "Rh": 19.5, "Ge": 17.4}}, "structure": {"cell": {"a": 10.113, "b": 12.066, "c": 6.075}, "sites": [["Pr", "8j", 0.2316, 0.3676, 0], ["Rh", "4a", 0, 0, 0.25], ["Rh", "8j", 0.107, 0.64, 0], ["Ge", "4b", 0.5, 0, 0.25], ["Ge", "8g", 0, 0.2244, 0.25], ["Ge", "8j", 0.1579, 0.1005, 0]], "relaxed_in": "r²SCAN", "starting_structure": "a calculated one from the Materials Project"}, "ground_state": {"method": "r²SCAN", "program": "our DFT code", "energy_above_hull_meV_per_atom": 0, "magnetic_order_without_4f_moments": "antiferromagnetic", "kind_of_order_is_decided_in_this_method": false}, "notes_on_the_results": {"notes": ["The remaining notes are on the crystal's structure and ground state.", "The magnetic order is undecided, since the lowest states are too close to rank with confidence. DFT often gives a metal weak moments, outside its 4f shells, that the real one lacks, so this one's may not be real. In the real crystal, ordered 4f spins can induce such weak moments, and set their order."]}, "run_times": {"this_property": ["Our DFT code, r²SCAN single point with Bader charges (40 atoms, 128 k-points, spin-polarised): 6.5 min on 16 vCPUs (AMD EPYC)."]}}